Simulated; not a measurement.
{"formula": "CaCu3Ga2Sb2O12", "space_group": "Pn-3", "property": "lattice thermal conductivity", "of": {"temperature_K": 300}, "method": {"name": "the phonons' Boltzmann equation with three-phonon, four-phonon and isotope scattering but none by spins, and wave-like tunnelling between branches, on forces from r²SCAN", "program": "The DFT code, phono3py 4.13 and FourPhonon 1.3, with our own scripts for the force constants", "known_error": "In our test of r²SCAN near 300 K on 44 crystals that are bonded in three dimensions, it lay typically 13% above single crystals' measured values and 50% above polycrystals', and one in ten was off by a factor of 2. None of those was a metal or a magnet, or held hydrogen."}, "notes": ["The crystal is taken as perfectly ordered, and any mixing of its elements on one kind of site, as in a solid solution, would usually lower the conductivity, and greatly if their masses differ widely.", "The conductivity is a mean over directions, for the perfect lattice as it is at 0 K, whether or not that survives to this temperature.", "The force constants were fitted to the forces in 36 randomly displaced supercells, with Born charges found by perturbation theory with PBEsol+U, on the crystal as relaxed in that, with a U of 7 eV on Cu.", "The forces are those of the ferromagnetic state that was calculated, at 0 K. Heat that the spins carry is left out, and so is their scattering of phonons. That scattering would lower the lattice's part, above all where the spins are disordered. In our test at 300 K, MnF₂, MnO and MnTe, and NiO and Fe₂O₃ with a U, came out at 0.7 to 1.4 times their measured conductivities, but Cr₂O₃ at 3.4 times.", "The strongest bonds set the cubic forces' share, which says little of a loosely held atom.", "The carriers' medians are weighted by the heat that each mode carries, and that of the free path needn't be the product of the other two. These medians follow whichever modes still carry the heat, so more scattering can raise them.", "Branches are counted from the lowest at each wavevector.", "The phonons' mesh has 125 wavevectors, and a listed mode's share of the heat is that of all its equivalent wavevectors together. The modes nearest Γ also stand for the longer waves that the mesh misses, so their shares, and those of the lowest frequencies, depend on the mesh.", "Tunnelling between branches is in the conductivity, and is left out of the shares of the heat and of the medians.", "The grains' walls are taken to scatter every phonon.", "The heat capacity and the diffusivity too are the vibrations' alone.", "Wavevectors q are in the reciprocal axes of the conventional cell.", "The values leave out spin–orbit coupling.", "The remaining notes are on the crystal's structure and ground state.", "r²SCAN can choose the wrong magnetic order, or give one to a crystal that really has none."], "caution": "The crystal's structure or ground state is in some doubt; see the notes after the results.", "structure": {"origin_choice": 2, "cell": {"a": 7.458}, "sites": [["Ca", "2a", 0.25, 0.25, 0.25], ["Cu", "6d", 0.25, 0.75, 0.75], ["Ga", "4b", 0, 0, 0], ["Sb", "4c", 0.5, 0.5, 0.5], ["O", "24h", 0.0543, 0.573, 0.7498]], "relaxed_in": "r²SCAN", "starting_structure": "a calculated one from the Open Quantum Materials Database"}, "values": {"conductivity_W_per_m_K": 8.7, "isotopically_pure_conductivity_W_per_m_K": 8.8, "conductivity_in_100_nm_grains_W_per_m_K": 5.5, "frequency_below_which_heat_is_carried_in_100_nm_grains_cm-1": {"50%": 88, "90%": 209}, "percent_of_heat_by_the_lowest_three_branches_in_100_nm_grains": 67, "lattice_thermal_diffusivity_mm2_per_s": 2.9, "isochoric_heat_capacity_MJ_per_m3_K": 3.04, "heat_carriers": {"median_free_path_nm": 58, "median_speed_km_per_s": 3.8, "median_lifetime_ps": 12, "percent_of_heat_capacity_that_carries_half_the_heat": 0.54}, "frequency_below_which_heat_is_carried_cm-1": {"50%": 77, "90%": 174}, "percent_of_heat_by_frequency_cm-1": {"0 to 50": 23, "50 to 75": 21, "75 to 100": 27, "100 to 125": 13, "125 to 150": 3, "150 to 175": 2, "175 to 200": 2, "200 to 225": 3, "over 225": 5}, "percent_of_heat_by_branch": {"1": 28, "2": 24, "3": 28, "4": 3, "5": 2, "6": 1, "7 to 120": 16}, "modes_that_carry_the_most_heat": [{"branch": 3, "at": "q = (1/5, 1/5, 0)", "equivalent_wavevectors": 12, "frequency_cm-1": 91, "speed_km_per_s": 6.7, "lifetime_ps": 13, "percent_of_heat": 10.5}, {"branch": 3, "at": "q = (1/5, 0, 0)", "equivalent_wavevectors": 6, "frequency_cm-1": 66, "speed_km_per_s": 7.1, "lifetime_ps": 18, "percent_of_heat": 10.1}, {"branch": 1, "at": "q = (1/5, 1/5, 0)", "equivalent_wavevectors": 12, "frequency_cm-1": 50, "speed_km_per_s": 3.8, "lifetime_ps": 29, "percent_of_heat": 8.0}, {"branch": 1, "at": "q = (1/5, 0, 0)", "equivalent_wavevectors": 6, "frequency_cm-1": 35, "speed_km_per_s": 3.9, "lifetime_ps": 47, "percent_of_heat": 7.9}, {"branch": 2, "at": "q = (1/5, 0, 0)", "equivalent_wavevectors": 6, "frequency_cm-1": 35, "speed_km_per_s": 3.9, "lifetime_ps": 44, "percent_of_heat": 7.3}, {"branch": 3, "at": "q = (1/5, 1/5, 1/5)", "equivalent_wavevectors": 8, "frequency_cm-1": 109, "speed_km_per_s": 6.1, "lifetime_ps": 12, "percent_of_heat": 4.8}, {"branch": 2, "at": "q = (1/5, 1/5, 0)", "equivalent_wavevectors": 12, "frequency_cm-1": 51, "speed_km_per_s": 3.8, "lifetime_ps": 16, "percent_of_heat": 4.4}, {"branch": 2, "at": "q = (2/5, 1/5, 1/5)", "equivalent_wavevectors": 24, "frequency_cm-1": 84, "speed_km_per_s": 3.4, "lifetime_ps": 7.6, "percent_of_heat": 2.5}], "heat_capacity_weighted_anharmonic_linewidth_percent_of_frequency": 1.5, "cubic_forces_at_classical_thermal_displacements_percent_of_harmonic": 14, "four_phonon_percent_of_heat_carrying_phonons_scattering": 5, "tunnelling_percent_of_conductivity": 9}, "ground_state": {"method": "r²SCAN", "program": "dft", "energy_above_hull_meV_per_atom": 32, "magnetic_order": "ferromagnetic"}, "notes_on_the_results": {"notes": ["The conductivity would be 6% higher without four-phonon scattering, and unchanged in the relaxation-time approximation.", "Our own correction for the longest sound waves, which phono3py's mesh samples poorly, gives 19% of the conductivity.", "Tunnelling isn't calculated again for the mean values without four-phonon scattering, with one isotope of each element and in grains, but is held at 0.76 W/(m K).", "By the fitted force constants, the lowest optical mode at Γ is 109 cm⁻¹, with 45% of its kinetic energy on Sb, 33% on O and 12% on Ca; and the lowest mode of the waves that double the cell, at X, is 83 cm⁻¹, moving the atoms mostly across the wavevector, with 35% of its kinetic energy on Sb, 23% on O, 21% on Cu and 18% on Ga.", "A separate calculation of its harmonic spectrum, by frozen waves, found no imaginary mode at its own wavevectors.", "The remaining notes are on the crystal's structure and ground state.", "Without a U, the gap in r²SCAN of a compound with moments on an open d shell can be several times too narrow."]}, "run_times": {"this_property": ["Drawing of randomly displaced supercells: 3 s on 4 vCPUs (Intel Xeon).", "r²SCAN single point, 40 runs (spin-polarised): from 55 s (120 atoms, 6 k-points) to 7.0 min (200 atoms, 12 k-points) on 16 vCPUs (AMD EPYC), summing to 75 min.", "PBEsol+U single point, 2 runs (40 atoms, 3×3×3 k-mesh, spin-polarised): 17 s each on 4 vCPUs (AMD EPYC).", "PBEsol+U single point (40 atoms, 5×5×5 k-mesh, spin-polarised): 18 s on 16 vCPUs (AMD EPYC).", "PBEsol+U search for the lowest filling of the orbitals (40 atoms, 2×2×2 k-mesh, spin-polarised, light settings): 1.9 min on 4 vCPUs (AMD EPYC).", "PBEsol+U relaxation (40 atoms, 3×3×3 k-mesh, spin-polarised, 5 steps): 15 s on 16 vCPUs (AMD EPYC).", "PBEsol+U single point with band energies, 3 runs (40 atoms, 5×5×5 k-mesh, spin-polarised): from 18 s (bands at 10 k-points) to 22 s (bands at 9 k-points) on 16 vCPUs (AMD EPYC), summing to 59 s.", "PBEsol+U DFPT permittivity and Born charges with their ground state (40 atoms, 54 k-points, 96-point k-mesh for the field's response in a reduced basis, spin-polarised): 8.2 min on 32 vCPUs (AMD EPYC).", "phono3py and FourPhonon, phonon Boltzmann transport with three-phonon scattering and randomly sampled four-phonon processes, after a fit of force constants to given forces (40 atoms, 125 three-phonon q-points): 2.1 min on 16 vCPUs (Intel Xeon).", "Together these used 26 vCPU-hours."]}}